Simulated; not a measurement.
{"formula": "YCu6Au6", "space_group": "Immm", "property": "plasma frequency and Fermi velocity", "method": {"name": "r²SCAN", "program": "The DFT code and BoltzTraP2 26.3.1", "known_error": "In our tests on 28 metals, its plasma frequencies missed the measured ones by 13% in the median and were mostly too high, most of all in the magnets Fe and FeSn, at 1.7 and 2.6 times the measured."}, "notes": ["BoltzTraP2 interpolated the bands from 1220 irreducible k-points. The sums over the Fermi surface are at 300 K, without spin–orbit coupling. The plasma frequency is Drude's, unscreened. All electrons are taken to have one mean free path λ, which isn't calculated. Correlations that make electrons heavier are left out."], "values": {"plasma_frequency_eV": 5.16, "rms_fermi_velocity_1e5_m_per_s": 7.27, "resistivity_times_mean_free_path_1e-16_ohm_m2": 14.3, "lowest_plasma_frequency_eV": 4.54, "highest_plasma_frequency_eV": 5.44, "resistivity_times_mean_free_path_along_best_axis_1e-16_ohm_m2": 13.0, "resistivity_times_mean_free_path_along_worst_axis_1e-16_ohm_m2": 16.8}, "structure": {"cell": {"a": 5.11, "b": 8.898, "c": 8.906}, "sites": [["Y", "2a", 0, 0, 0], ["Cu", "4j", 0.5, 0, 0.2382], ["Cu", "8k", 0.25, 0.25, 0.25], ["Au", "4g", 0, 0.3413, 0], ["Au", "4h", 0, 0.3156, 0.5], ["Au", "4i", 0, 0, 0.335]], "relaxed_in": "r²SCAN", "starting_structure": "a calculated one from the Alexandria database"}, "ground_state": {"method": "r²SCAN", "program": "dft", "energy_above_hull_meV_per_atom": 0, "magnetic_order": "none"}, "notes_on_the_results": {"notes": ["The plasma frequency is 5.44 eV along c, 5.43 along b and 4.54 along a, with a root mean square of 5.16. On their own k-mesh, these sums have 0.30 states per eV and atom at the Fermi level.", "The resistivity times λ is 13.0 × 10⁻¹⁶ Ω m² along b, 13.7 along c and 16.8 along a, with a harmonic mean of 14.3."]}, "run_times": {"this_property": ["r²SCAN single point with band energies, 8 runs (13 atoms, 256 k-points): from 13 s (bands at 71 k-points) to 40 s (bands at 320 k-points) on 16 vCPUs (AMD EPYC), summing to 3.5 min.", "BoltzTraP2, band interpolation and Boltzmann transport, 4 runs (13 atoms): from 7 s (5 bands, 439 irreducible k-points) to 18 s (6 bands, 1,220 irreducible k-points) on 4 vCPUs (AMD EPYC), summing to 42 s.", "Together these used 59 vCPU-minutes."]}}